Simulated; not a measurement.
{"formula": "HoZnIn", "space_group": "P6_3/mmc", "property": "orbital make-up of the electronic states", "method": {"name": "r²SCAN, with Löwdin's projections of the states", "program": "our DFT code", "known_error": "In our tests on 61 crystals, our DFT code and VASP agreed within 0.05 eV on a centre and 1 point on a share nine times in ten, but another choice of orbitals often changes a share by 10 to 60% of itself, and typically moves a centre by 0.1 eV, or by 0.3 for an early metal's d and 0.7 for a metal's p."}, "notes": ["Our DFT code projects the states on free atoms' orbitals, made orthogonal by Löwdin's method, and our own script averages over energy, so counts and shares are approximate.", "A shell's centre is the mean energy of the middle 80% of its filled states, over all its element's atoms, and its marks are the means around their 10% and 90% points. Its count includes its share of the bonds, so a formally empty shell has one too.", "In our tests against measurement (in arXiv:1505.05245 and arXiv:2007.11150), r²SCAN put the d states of Zn and Cd 1.6 to 3.2 eV too high.", "Energies are from the Fermi level, and states are counted down to −17 eV. A shell may have gaps between its marks, so its centre is a mean and needn't be a level. Weight in a distant band can pull a mark far out, and the centre too.", "Densities of states are of both spins, and are converged to about 5%, except beside narrow peaks and in dips. Those at the Fermi level are averaged over about 0.1 eV, so beside a steep edge they take in its tail.", "The rest of the states lies in shells that aren't named, such as most elements' outer s, or in no orbital, as between the atoms. Most metals' empty p shells aren't projected on, so their neighbours' counts and shares take in part of that weight.", "The d shell of Ho is wide enough to take in part of the neighbours' states, so its weight in the filled states and at the Fermi level can be too high.", "These states are calculated without spin–orbit coupling, which would split In 5p.", "The remaining notes are on the crystal's structure and ground state.", "Ho is calculated as trivalent, with its 4f electrons held in the core, so their moment and levels are left out. Its PAW file is pslibrary's, regenerated with an added f projector that was set by agreement with VASP."], "caution": "The crystal's structure or ground state is in some doubt; see the notes after the results.", "values": {"filled_shells": {"Ho 5d": {"electrons_per_atom": 2.3, "centre_eV": -2.03, "lower_mark_eV": -6.1, "upper_mark_eV": -0.2}, "Zn 3d": {"electrons_per_atom": 9.9, "centre_eV": -7.44, "lower_mark_eV": -7.7, "upper_mark_eV": -7.3}, "In 5s": {"electrons_per_atom": 1.2, "centre_eV": -6.07, "lower_mark_eV": -8.1, "upper_mark_eV": -2.9}, "In 5p": {"electrons_per_atom": 2.9, "centre_eV": -2.23, "lower_mark_eV": -5.7, "upper_mark_eV": -0.5}}, "states_at_the_fermi_level_per_eV_per_atom": 0.58, "mean_states_per_eV_per_atom_in_ranges_from_the_fermi_level": {"−1.5 to 0 eV": 0.58, "−0.3 to 0 eV": 0.67, "0 to 0.3 eV": 0.35, "0 to 1.5 eV": 0.35}, "shares_at_the_fermi_level_percent": {"Ho 5d": 69, "In 5p": 22, "Zn 3d": 1, "the rest": 8}, "states_at_the_fermi_level_per_eV_per_atom_of_its_element": {"Ho 5d": 1.2, "Zn 3d": 0.02, "In 5s": 0.008, "In 5p": 0.38}}, "structure": {"cell": {"a": 4.604, "c": 7.225}, "sites": [["Ho", "2a", 0, 0, 0], ["Zn", "2c", "1/3", "2/3", 0.25], ["In", "2d", "1/3", "2/3", 0.75]], "relaxed_in": "r²SCAN", "starting_structure": "a calculated one from the Materials Project"}, "ground_state": {"method": "r²SCAN", "program": "our DFT code", "energy_above_hull_meV_per_atom": 0, "magnetic_order_without_4f_moments": "none"}, "notes_on_the_results": {"notes": ["Within 1.5 eV of the Fermi level the density of states, per eV and atom and averaged over about 0.1 eV, is highest (0.69) at −0.15 eV. It stays above half of that from −2.23 to +0.13 eV, which reaches beyond those 1.5 eV. Within 1.5 eV of the Fermi level it is lowest (0.25) at +1.40 eV.", "The remaining notes are on the crystal's structure and ground state.", "Learned potentials relaxed some other structures of this formula and put them higher, and DFT didn't calculate them, so one may still be lower."]}, "run_times": {"this_property": ["Our DFT code, r²SCAN single point with density of states (6 atoms, 405 k-points, 2,601-point k-mesh for the density of states): 25 s on 4 vCPUs (AMD EPYC)."]}}